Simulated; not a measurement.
{"material": "amorphous SiO₂/largely crystalline HfO₂ with an oxide layer of 50% Ba and 50% Ta", "family": "dipole layers between amorphous silica and largely crystalline hafnia", "design": {"dopant": "Ta", "codopant": "Ba", "share": 50}, "added_cations_1e14_per_cm2": {"Ba": 3.63, "Ta": 3.63}, "method": "Learned potentials made this structure. NEP89 quenched the two films, and PET-MAD relaxed them, and then, with every mass set to 25 u, melted the middle of the stack at 5000 K, held it at 3200 K for 4.5 ps, cooled it to 1400 K in 9 ps and then to 100 K, and relaxed it. r²SCAN at 500 eV (PAW, Γ point, dipole correction) then relaxed it for up to 12 steps, towards 0.12 eV/Å. Atoms tagged 0 stayed where the potentials put them, and those tagged 2 moved as one body. The undoped stacks' and crystalline oxides' values were calculated beforehand in the DFT code, with the same PAW files. A threshold shift is the vacuum step of a blank, which is the same stack with a layer of HfO₂, less this stack's.", "check_against_measurements": "This method missed its check: for six elements, differences between mean shifts were 0.32 V off, where 0.25 was allowed and predicting no change gives 0.44. That supports a large change's direction, and not its size. The other quantities are unchecked. No measured shift was compared for Ba.", "limits": "There is no silicon channel, gate metal or fixed charge, and the layer was put at the interface by hand. The potentials have no explicit long-range electrostatics. PET-MAD's energies favour large dipoles more than r²SCAN's do, so it probably exaggerates differences between layers. The slab's free faces can set its gap. The melt's height is fixed by an assumed volume for each oxide, which the added thickness mostly repeats.", "note": "This is one small glass. Its step scatters from glass to glass by 0.6 to 1.2 V, depending on the layer, so only the mean of many is a prediction. A state's shares are as the DFT code divides it among the atoms, and another division would give other shares.", "zero_of_the_shifts": "The blank only adds HfO₂ to HfO₂, which should shift nothing, yet its vacuum step lies 0.26 ± 0.05 V from that of the stack with no layer, for an unknown cause. So the zero of these shifts is unsure by about that much, and those from the blank were mostly more negative than the measured ones.", "threshold_shift_of_all_cells_V": {"mean": -0.731, "standard_error": 0.082, "cells": 128, "mean_from_the_stack_with_no_layer": -0.466}, "r2SCAN": {"vacuum_step_hafnia_less_silica_eV": -0.272, "slab_gap_eV": 3.818, "highest_filled_state_shares": {"O": 0.94, "Si": 0.0, "Hf": 0.03, "Ta": 0.0, "Ba": 0.02}, "lowest_empty_state_shares": {"O": 0.69, "Si": 0.22, "Hf": 0.01, "Ta": 0.01, "Ba": 0.08}, "threshold_shift_V": -0.476, "largest_force_left_eV_per_angstrom": 0.099, "dopants": {"Ba": {"effective_coordination_number": 4.79, "oxygen_bond_angstrom": 2.664, "share_of_its_oxygens_on_Si": 0.13, "share_of_its_oxygens_on_Hf": 0.47}, "Ta": {"effective_coordination_number": 4.07, "oxygen_bond_angstrom": 1.883, "share_of_its_oxygens_on_Si": 0.06, "share_of_its_oxygens_on_Hf": 0.59}}, "Si_O_Si_bridges": 47, "oxygens_on_one_Si": 2, "O_O_bonds": 0}, "structure_from_the_learned_potentials": {"cell_angstrom": [10.5, 10.5, 30.0], "elements": "O Si Si O Si Si O O O O O O O O Si Si O Si O O Si O Si O O O O O O O O O Si Si Si Si O Si O O O O O O O O O Si Si Si O O Si O Si Si Si O O Si O Si O O O O O O O O Si O O O O Hf O Hf Hf O O Hf O O Hf O O O O O O O O O Hf O O O O Hf Hf O Hf Hf Hf O O Hf O Hf O O Hf Hf Hf O Hf O Hf Hf O Hf O O O O O O O O O O O O Hf O O Hf O O Hf Hf O O O Ta O O Ba O Ba Ta O O O O Ba Ba Ta O O O Ta O O O", "tags": "0011110101001001111010101000011110000011100111111000010001011110000010012121122121112112222211121212122112222122222112121111111221211112222112121111111111111111111111", "positions_angstrom": [[3.792, 8.636, 7.82], [7.759, 6.128, 6.087], [9.949, 1.06, 9.591], [5.67, 9.353, 12.391], [0.297, 8.583, 9.17], [3.068, 8.842, 10.614], [2.529, 9.743, 5.891], [4.068, 5.257, 10.036], [0.84, 8.974, 7.694], [9.788, 7.291, 9.238], [9.82, 1.981, 8.222], [0.315, 0.647, 6.202], [1.63, 8.27, 10.086], [5.934, 2.507, 5.796], [5.158, 8.145, 8.561], [5.909, 0.388, 11.957], [8.0, 3.398, 11.978], [3.189, 1.153, 9.252], [4.694, 1.413, 12.361], [5.305, 6.587, 8.179], [0.79, 1.108, 12.222], [7.894, 6.068, 7.698], [4.737, 5.266, 11.518], [7.062, 10.428, 5.75], [6.469, 3.027, 9.839], [6.581, 5.103, 5.638], [7.075, 1.338, 7.948], [5.059, 8.904, 5.513], [7.426, 7.683, 5.678], [4.552, 8.247, 10.077], [3.186, 8.602, 12.212], [6.147, 0.452, 10.36], [7.377, 4.107, 10.633], [0.003, 4.905, 6.226], [1.467, 10.311, 6.975], [2.9, 5.617, 6.02], [6.392, 8.9, 7.818], [5.436, 4.038, 6.104], [4.062, 3.963, 12.278], [4.682, 6.584, 12.459], [8.634, 1.426, 10.472], [0.161, 3.307, 6.072], [8.515, 2.015, 5.9], [6.351, 5.153, 11.314], [0.713, 10.104, 12.652], [0.691, 1.427, 10.568], [3.21, 2.435, 10.277], [8.496, 1.833, 12.031], [6.094, 1.572, 9.185], [7.073, 1.446, 6.33], [10.377, 5.223, 7.824], [4.625, 1.343, 8.528], [3.629, 8.592, 6.184], [8.566, 4.894, 9.855], [6.535, 8.962, 6.179], [9.963, 1.967, 6.602], [4.356, 5.309, 8.443], [2.119, 2.021, 12.637], [9.2, 5.596, 5.504], [3.491, 2.447, 11.89], [3.138, 10.406, 10.268], [4.607, 8.185, 12.901], [9.937, 9.93, 9.496], [1.372, 5.433, 5.552], [4.016, 4.548, 5.433], [2.956, 5.472, 7.645], [5.168, 4.098, 7.719], [2.117, 0.875, 8.049], [9.896, 1.851, 12.808], [3.246, 7.139, 5.612], [9.157, 5.873, 8.677], [7.279, 0.96, 12.695], [4.264, 7.48, 24.567], [4.362, 8.079, 17.106], [0.767, 10.294, 24.522], [5.996, 0.176, 20.472], [2.664, 1.508, 18.896], [0.766, 3.674, 23.032], [4.267, 8.926, 23.045], [0.566, 1.172, 20.227], [6.018, 5.089, 22.551], [2.517, 5.337, 20.449], [7.893, 6.468, 20.467], [4.187, 9.215, 20.899], [4.266, 3.673, 23.035], [8.115, 3.717, 17.05], [4.774, 8.271, 14.497], [6.018, 10.339, 22.561], [0.765, 5.039, 24.508], [7.764, 10.293, 24.522], [7.768, 5.04, 24.508], [2.516, 5.088, 22.552], [7.77, 3.966, 20.884], [9.457, 9.112, 18.948], [2.518, 0.144, 20.395], [7.764, 2.236, 24.563], [5.684, 5.704, 15.883], [7.764, 7.48, 24.566], [4.344, 2.814, 17.074], [6.015, 6.335, 24.138], [7.562, 7.98, 19.077], [4.264, 2.234, 24.566], [0.766, 8.927, 23.048], [1.036, 2.732, 18.836], [7.671, 2.74, 19.107], [2.517, 2.559, 22.75], [9.516, 7.813, 22.756], [7.766, 8.926, 23.046], [9.515, 10.339, 22.566], [6.019, 5.352, 20.457], [6.015, 7.812, 22.755], [2.515, 10.34, 22.563], [9.515, 6.334, 24.138], [9.514, 1.092, 24.147], [2.516, 6.335, 24.138], [0.702, 6.479, 20.626], [9.553, 5.222, 20.465], [0.766, 2.236, 24.562], [9.344, 0.101, 20.465], [6.015, 1.088, 24.144], [6.031, 1.46, 18.788], [0.787, 7.949, 19.217], [9.518, 5.682, 15.52], [4.291, 1.236, 20.689], [0.877, 3.928, 20.853], [7.354, 8.082, 17.045], [8.755, 0.969, 18.513], [9.515, 2.56, 22.752], [4.27, 10.292, 24.519], [2.47, 6.769, 18.773], [4.267, 5.039, 24.508], [0.552, 1.418, 17.278], [9.678, 6.349, 18.507], [2.654, 4.06, 18.892], [4.282, 7.934, 19.262], [9.517, 5.088, 22.55], [6.014, 2.56, 22.751], [7.764, 3.675, 23.033], [2.516, 7.814, 22.755], [4.275, 3.981, 20.89], [4.344, 2.725, 19.08], [2.516, 1.09, 24.145], [7.736, 9.206, 20.879], [0.766, 7.48, 24.566], [0.805, 9.184, 20.851], [9.916, 10.487, 17.296], [2.972, 10.269, 15.738], [9.108, 10.335, 15.708], [10.207, 8.386, 14.294], [4.216, 6.489, 20.712], [3.182, 5.03, 16.44], [9.594, 4.895, 17.16], [9.58, 3.684, 19.097], [7.743, 1.332, 20.743], [0.747, 4.063, 17.131], [2.558, 9.254, 18.837], [5.279, 0.776, 16.272], [7.468, 4.622, 14.433], [2.604, 8.74, 16.571], [5.93, 6.73, 18.934], [5.949, 9.27, 19.031], [2.056, 7.466, 15.387], [6.135, 7.456, 15.717], [6.056, 4.004, 18.995], [0.665, 8.902, 17.178], [7.36, 7.244, 14.385]]}, "structure_after_r2SCAN": {"cell_angstrom": [10.5, 10.5, 30.0], "elements": "O Si Si O Si Si O O O O O O O O Si Si O Si O O Si O Si O O O O O O O O O Si Si Si Si O Si O O O O O O O O O Si Si Si O O Si O Si Si Si O O Si O Si O O O O O O O O Si O O O O Hf O Hf Hf O O Hf O O Hf O O O O O O O O O Hf O O O O Hf Hf O Hf Hf Hf O O Hf O Hf O O Hf Hf Hf O Hf O Hf Hf O Hf O O O O O O O O O O O O Hf O O Hf O O Hf Hf O O O Ta O O Ba O Ba Ta O O O O Ba Ba Ta O O O Ta O O O", "tags": "0011110101001001111010101000011110000011100111111000010001011110000010012121122121112112222211121212122112222122222112121111111221211112222112121111111111111111111111", "positions_angstrom": [[3.792, 8.636, 7.82], [7.759, 6.128, 6.087], [9.96, 1.076, 9.601], [5.682, 9.357, 12.317], [0.293, 8.59, 9.169], [3.059, 8.85, 10.596], [2.529, 9.743, 5.891], [4.056, 5.262, 10.028], [0.84, 8.974, 7.694], [9.778, 7.299, 9.232], [9.82, 1.981, 8.222], [0.315, 0.647, 6.202], [1.634, 8.259, 10.057], [5.934, 2.507, 5.796], [5.158, 8.145, 8.561], [5.927, 0.395, 11.924], [7.988, 3.41, 11.974], [3.187, 1.161, 9.251], [4.713, 1.428, 12.309], [5.305, 6.587, 8.179], [0.803, 1.14, 12.207], [7.894, 6.068, 7.698], [4.739, 5.281, 11.501], [7.062, 10.428, 5.75], [6.467, 3.041, 9.826], [6.581, 5.103, 5.638], [7.075, 1.338, 7.948], [5.059, 8.904, 5.513], [7.426, 7.683, 5.678], [4.55, 8.255, 10.067], [3.177, 8.61, 12.182], [6.175, 0.456, 10.331], [7.378, 4.112, 10.628], [0.003, 4.905, 6.226], [1.467, 10.311, 6.975], [2.9, 5.617, 6.02], [6.392, 8.9, 7.818], [5.436, 4.038, 6.104], [4.083, 3.973, 12.26], [4.679, 6.6, 12.434], [8.648, 1.445, 10.475], [0.161, 3.307, 6.072], [8.515, 2.015, 5.9], [6.351, 5.176, 11.276], [0.717, 10.133, 12.592], [0.708, 1.467, 10.549], [3.214, 2.451, 10.259], [8.509, 1.852, 12.035], [6.093, 1.584, 9.18], [7.073, 1.446, 6.33], [10.377, 5.223, 7.824], [4.625, 1.343, 8.528], [3.629, 8.592, 6.184], [8.575, 4.895, 9.854], [6.535, 8.962, 6.179], [9.963, 1.967, 6.602], [4.356, 5.309, 8.443], [2.132, 2.06, 12.624], [9.2, 5.596, 5.504], [3.503, 2.462, 11.87], [3.134, 10.411, 10.254], [4.606, 8.214, 12.848], [9.946, 9.944, 9.497], [1.372, 5.433, 5.552], [4.016, 4.548, 5.433], [2.956, 5.472, 7.645], [5.168, 4.098, 7.719], [2.117, 0.875, 8.049], [9.918, 1.898, 12.789], [3.246, 7.139, 5.612], [9.157, 5.873, 8.677], [7.289, 0.964, 12.67], [4.29, 7.783, 24.36], [4.409, 8.374, 16.941], [0.792, 10.597, 24.315], [6.022, 0.474, 20.277], [2.692, 1.768, 18.697], [0.792, 3.977, 22.825], [4.292, 9.229, 22.838], [0.59, 1.454, 20.029], [6.044, 5.392, 22.344], [2.545, 5.612, 20.236], [7.947, 6.756, 20.232], [4.207, 9.509, 20.691], [4.291, 3.976, 22.827], [8.148, 3.967, 16.851], [4.735, 8.359, 14.428], [6.043, 10.642, 22.354], [0.791, 5.343, 24.3], [7.789, 10.596, 24.314], [7.794, 5.344, 24.3], [2.542, 5.391, 22.344], [7.802, 4.263, 20.673], [9.487, 9.38, 18.75], [2.542, 0.415, 20.193], [7.789, 2.539, 24.356], [5.695, 5.88, 15.862], [7.789, 7.784, 24.359], [4.377, 3.016, 16.87], [6.04, 6.639, 23.93], [7.579, 8.282, 18.901], [4.289, 2.537, 24.358], [0.792, 9.231, 22.84], [1.072, 2.981, 18.626], [7.699, 3.024, 18.917], [2.542, 2.862, 22.543], [9.542, 8.116, 22.548], [7.791, 9.23, 22.839], [9.54, 10.643, 22.358], [6.045, 5.633, 20.25], [6.04, 8.116, 22.547], [2.54, 10.643, 22.356], [9.54, 6.638, 23.93], [9.54, 1.395, 23.939], [2.541, 6.638, 23.93], [0.733, 6.771, 20.443], [9.597, 5.5, 20.261], [0.791, 2.539, 24.355], [9.372, 0.392, 20.268], [6.04, 1.392, 23.937], [6.071, 1.745, 18.606], [0.804, 8.208, 19.027], [9.539, 5.88, 15.315], [4.316, 1.525, 20.482], [0.907, 4.216, 20.635], [7.44, 8.318, 16.864], [8.765, 1.233, 18.321], [9.54, 2.864, 22.545], [4.295, 10.595, 24.312], [2.496, 7.043, 18.572], [4.292, 5.342, 24.3], [0.585, 1.642, 17.084], [9.786, 6.59, 18.288], [2.682, 4.326, 18.67], [4.295, 8.214, 19.08], [9.542, 5.391, 22.343], [6.039, 2.863, 22.544], [7.79, 3.978, 22.826], [2.542, 8.117, 22.548], [4.303, 4.274, 20.676], [4.372, 3.003, 18.876], [2.541, 1.394, 23.938], [7.752, 9.508, 20.67], [0.791, 7.783, 24.359], [0.836, 9.47, 20.642], [9.915, 10.743, 17.099], [2.982, 10.457, 15.521], [9.073, 10.607, 15.529], [10.068, 8.443, 14.314], [4.235, 6.774, 20.513], [3.148, 5.185, 16.181], [9.646, 5.122, 16.974], [9.614, 3.954, 18.886], [7.779, 1.631, 20.553], [0.774, 4.258, 16.9], [2.572, 9.526, 18.611], [5.296, 0.863, 16.239], [7.42, 4.776, 14.373], [2.61, 8.951, 16.384], [5.956, 7.032, 18.752], [5.963, 9.576, 18.812], [2.059, 7.632, 15.25], [6.13, 7.626, 15.65], [6.086, 4.289, 18.786], [0.664, 9.151, 16.951], [7.292, 7.375, 14.258]]}, "run_times": ["melt and quench of 2 cells with the learned potential PET-MAD, 64 runs (166 atoms): 1,967 to 9,373 s each on 4 vCPUs (AMD EPYC, Intel Xeon).", "r²SCAN relaxation, 128 runs (166 atoms): 128 to 1,095 s each on 16 vCPUs (AMD EPYC, Intel Xeon).", "HSE06 single point, 4 runs (166 atoms): 546 to 1,048 s each on 16 vCPUs (AMD EPYC, Intel Xeon)."]}